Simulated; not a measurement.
{"formula": "CuAuSn3", "space_group": "P-1", "property": "Bader charges", "method": {"name": "r²SCAN, with Bader's analysis of the density", "program": "our DFT code", "known_error": "In our tests on over 100 crystals, our DFT code's and VASP's mean charges of an element differed by 0.01 e in the median, and by about 0.3 e at most, in perchlorates, where our DFT code's match a calculation with all the electrons."}, "notes": ["Sites are numbered by element in the order of the structure's list, and are given only where an element's atoms differ by 0.05 e or more.", "A Bader charge is not an oxidation state: in a salt it's usually smaller, and in an alloy it also counts how the atoms share the space.", "Our own script averages the atoms' charges, and gives any maximum of the density on a bond between two like atoms of a non-metal or metalloid to those atoms.", "Electrons between the atoms, as in an electride, count as an atom's unless the density has a maximum there.", "The values leave out spin–orbit coupling.", "The remaining notes are on the crystal's structure and ground state.", "The crystal's structure is within 0.1 Å of space group C2/m.", "r²SCAN puts grey tin, the reference for Sn, about 0.1 eV per atom too far below white tin, the metal (against the real difference in Mehl et al., arXiv:2010.07168). So a metal's formation energy can be about 0.1 eV too high for each Sn atom, as our fit to measured intermetallics also finds, with a wide scatter. That changes its energy above the hull only where elemental Sn is a competing phase."], "values": {"mean_charges_e": {"Cu": -0.29, "Au": -0.76, "Sn": 0.35}, "charges_of_unlike_sites_e": {"Sn1": 0.41, "Sn2": 0.46, "Sn3": 0.18}, "mean_basin_volumes_Å3": {"Cu": 14.9, "Au": 24.2, "Sn": 23.1}}, "structure": {"cell": {"a": 4.035, "b": 7.194, "c": 7.788, "alpha": 93.43, "beta": 89.97, "gamma": 106.05}, "sites": [["Cu", "2i", 0.2032, 0.4052, 0.0566], ["Au", "2i", 0.3915, 0.7816, 0.4677], ["Sn", "2i", 0.0613, 0.1222, 0.2844], ["Sn", "2i", 0.2376, 0.4762, 0.7007], ["Sn", "2i", 0.4042, 0.8115, 0.0943]], "relaxed_in": "r²SCAN", "starting_structure": "a calculated one from the Alexandria database"}, "ground_state": {"method": "r²SCAN", "program": "our DFT code", "energy_above_hull_meV_per_atom": 119, "magnetic_order": "none"}, "run_times": {"this_property": ["Our DFT code, r²SCAN single point with Bader charges (10 atoms, 480 k-points): 39 s on 16 vCPUs (AMD EPYC)."]}}